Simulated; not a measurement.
{"defect": "In in place of Al", "place": "0.8 Å into the amorphous Al₂O₃ from interface 1, amorphous InGaZnO₄ under amorphous Al₂O₃", "stack": "amorphous Al₂O₃ on amorphous InGaZnO₄", "series": ["In on the Al site of amorphous Al₂O₃ in a stack of amorphous Al₂O₃ on amorphous InGaZnO₄, by its depth at interface 1, amorphous InGaZnO₄ under amorphous Al₂O₃"], "model": "The clean cell has 270 atoms and is 11.0 × 11.0 Å in the plane. It repeats 14 Å of amorphous InGaZnO₄ and 11 Å of amorphous Al₂O₃, with no vacuum. The periodic stack has 14 Å of amorphous InGaZnO₄ and 11 Å of amorphous Al₂O₃, with two abrupt interfaces and no hydrogen. Both glasses were melted and quenched together, with walls to keep their cations from mixing, on the learned potential NEP89, and then annealed on the learned potential PET-MAD, while a restraint kept the layers from polarising along the normal. This one was chosen from 8 that r²SCAN relaxed, by their energies, gaps, built-in fields and odd coordinations. r²SCAN aged it by keeping whichever of 630 local disturbances lowered it, and relaxed its atoms and its period at a fixed area. The disorder of so small a cell leaves a built-in field of about 0.4 V/nm in the amorphous InGaZnO₄, in r²SCAN. It is one model of many possible local structures.", "method": "Plane-wave PAW DFT in our DFT code, with waves that fade out about a cutoff of 510 eV and end at 561, the one k-point (¼, ¼, ¼) and 0.01 eV of Gaussian smearing. The meta-GGA r²SCAN and the screened hybrid HSE06 each relaxed all the atoms, at a fixed lattice. The learned potential PET-MAD, which knows no charge, relaxed 50 starts near this site and proposed 24 forms. Rough neutral single points, and then the relaxed states' orbitals, suggested which charges could be stable with the Fermi level between about 0.0 and 4.2 eV on HSE06's scale below. No charge past ±4 was tried, nor past ±2 in a cell that differs from the clean one only by an O atom or an added H. r²SCAN relaxed the likeliest forms, and some that were built by rule, with the charge +2, +1, 0 or −1. In each charge that it held, it also relaxed any new form among the lowest two that another learned potential found from those forms and 32 or more distortions. That search had two rounds, whose starts and forms are counted together, repeats included. The second had more and other distortions, and handed up to twice as many forms to r²SCAN. HSE06 relaxed the lowest of them and further starts, with the charge 0 or −1. Each charge's lowest state was then solved again, in every functional, with a free spin and a search for lower electronic states. A charge counts only if it stays at the defect. Its periodic images are removed by this study's own solution of Komsa and Pasquarello's model, with a Gaussian charge and a fitted dipole between layers of calculated permittivity, lined up at the far atoms. As a check, HSE06 relaxed each state again in a cell of twice the area, without that search. A layer's band edges are calculated apart, in the same functional on a k-mesh, and lined up by the potential at its inner atoms. They are the bulk material's, and lack a thin layer's confinement, though a monolayer's are those of the lone sheet. A crystal's have r²SCAN's shift from spin–orbit coupling, which nothing else has, and a glass's lie in the tails of its bands. No energy has vibrations or temperature.", "known_errors": "Against 10 measured levels of dangling bonds at Si and SiC under SiO₂, HSE06 was 0.58 eV off on average (28% of the gap). That failed our check, as it did no better between like cases than predicting no change. On Si its +1/0 levels were on average 0.31 eV too low (28%), and its 0/−1 levels 0.13 eV too high (12%). On SiC those of a C adatom over a second-layer C, which may not be the measured centre, were 2.01 eV too high (62%). Against 46 measured levels of main-group defects in bulk crystals, placed in the middle of such stacks' channels, HSE06 gave a value for 43, and was 0.13 eV off on average (7% of the gap). That missed our marks, but beat predicting no change between like cases. Against 24 measured levels of transition metals placed likewise, HSE06 was 0.18 eV off on average (13% of the gap). That passed our check. Against 9 measured levels in insulators, which are less surely assigned, HSE06 gave a value for 7, and was 0.54 eV off on average (8% of the insulator's calculated gap), mostly too low. That missed our marks, but beat predicting no change between like cases. Against 36 measured valence offsets at insulators, HSE06 was 0.73 eV off on average (36% of their size), mostly too low. That missed our marks, but beat predicting no change between like cases. HSE06's isotropic hyperfine couplings were a median of 22% from 9 measured ones. That missed our marks, but beat predicting no change between like cases. This stack's HSE06 barrier for holes from amorphous InGaZnO₄ into amorphous Al₂O₃, as a mean over its interfaces, is 1.21 eV (127%) under one laboratory's measurement, and has the opposite sign, so which side's band edge is the higher is probably wrong here. A 4×4 k-mesh moved r²SCAN's formation energies of seven defects by up to 0.03 eV (about 1%) in a stack on Si that is 12 Å wide, and a Si vacancy's by 0.18 eV (about 5%) in one of 11 Å. The search for forms had one round unless the method says two, and it can miss a lower one, above all in a glass. After one round, a harder search put some charge over 0.1 eV lower in r²SCAN in 18 of 70 random defects, by 0.55 eV on average (19% of those formation energies) and up to 1.3. After two, a third round did so in 8 of 50 others, by 0.47 eV on average (23% of those formation energies) and up to 1.0. A state with fewer than two unpaired electrons had our DFT code's light search for lower electronic states, and its standard one lowered none of 180 such states. In 139 defects, VASP's r²SCAN levels on the same structures differed by 0.02 eV on average (0.8% of the first layer's HSE06 gap).", "notes": ["In HSE06's charge 0 the atoms that have moved or rebonded reach nearly or right across the cell, so that form may need its own periodic images. A cell of twice the area gave no check of it.", "None of the other charges that were tried gave HSE06 a deep level in that range. This cell can't show a shallow level.", "The defect may have further levels in its own layer's wider gap, since a charge whose orbital lies in the bands of amorphous InGaZnO₄ can't be kept on it here.", "In HSE06 the valence band of amorphous Al₂O₃ reaches into the gap of amorphous InGaZnO₄, to 0.36 eV, so a level or a Fermi level under that lies in that band."], "conventions": "Edges, levels and orbitals count from each functional's own valence edge of amorphous InGaZnO₄, where that layer comes nearest to the defect. A formation energy has the Fermi level there, and exchanges atoms with tetragonal In and fcc Al. A solid element has its r²SCAN structure, a dense k-mesh, and no spin unless it's Cr, Mn, Fe, Co or Ni. A hybrid's energy for a metal is a doubtful zero, as the program often warned there of an unstable state, and its search lowered Co and Ni by 0.1 to 0.3 eV an atom. Atoms keep their numbers in the clean stack. The near atoms' places count from the defect's centre, with z across the layers. Each is at its periodic image nearest that, so a bond may cross the cell's edge. An IAO charge is an atom's charge in our DFT code's intrinsic atomic orbitals.", "the_site_in_the_clean_stack_in_HSE06": {"atoms": [{"atom": "Al169", "bonds_angstrom": ["O 1.700", "O 1.733", "O 1.752", "O 1.789"], "bond_angles_degrees": [100.1, 102.6, 107.6, 107.9, 114.3, 124.5], "iao_charge": 1.35}]}, "band_edges_eV": {"HSE06": {"amorphous InGaZnO₄": {"valence": 0.0, "conduction": 2.62}, "amorphous Al₂O₃": {"valence": 0.36, "conduction": 5.8}}, "HISS": {"amorphous InGaZnO₄": {"valence": 0.0, "conduction": 3.55}, "amorphous Al₂O₃": {"valence": 0.29, "conduction": 6.8}}, "TASK": {"amorphous InGaZnO₄": {"valence": 0.0, "conduction": 2.47}, "amorphous Al₂O₃": {"valence": 0.26, "conduction": 6.37}}, "r²SCAN": {"amorphous InGaZnO₄": {"valence": 0.0, "conduction": 1.51}, "amorphous Al₂O₃": {"valence": 0.33, "conduction": 4.7}}}, "lowest held charges as the Fermi level rises through the gap of amorphous InGaZnO₄": {"HSE06": ["0"], "HISS": ["0"], "TASK": ["0"], "r²SCAN": ["0"]}, "charge_states": [{"charge": "0", "formation_energy_eV": {"HSE06": 4.79, "HISS": 4.97, "r²SCAN": 4.74}, "in_HSE06": {"net_spin_moment_mu_B": 0, "atoms": [{"atom": "In271", "bonds_angstrom": {"O113": 2.0, "O254": 2.01, "O105": 2.028, "O119": 2.057}, "bond_angles_degrees": [79.1, 103.4, 111.0, 112.1, 119.1, 128.2], "iao_charge": 1.31}, {"atom": "Ga14", "bonds_angstrom": {"O84": 1.825, "O264": 1.83, "O260": 1.906, "O115": 1.961}, "bond_angles_degrees": [81.9, 102.0, 106.4, 109.2, 122.5, 126.7], "iao_charge": 1.11, "iao_charge_in_the_clean_stack": 1.07}, {"atom": "O138", "bonds_angstrom": {"Ga3": 1.89, "Zn44": 2.046, "In38": 2.109}, "bond_angles_degrees": [93.2, 103.3, 122.1], "iao_charge": -0.95, "iao_charge_in_the_clean_stack": -0.88}, {"atom": "In40", "bonds_angstrom": {"O130": 2.081, "O90": 2.088, "O246": 2.112, "O78": 2.151, "O103": 2.292}, "iao_charge": 1.28, "iao_charge_in_the_clean_stack": 1.29}, {"atom": "O105", "bonds_angstrom": {"Al149": 1.741, "Al153": 1.932, "In271": 2.028}, "bond_angles_degrees": [95.9, 114.0, 119.9], "iao_charge": -0.87, "iao_charge_in_the_clean_stack": -0.9}, {"atom": "O82", "bonds_angstrom": {"Al172": 1.869, "Al171": 1.924, "Al176": 1.975, "Al153": 2.055}, "bond_angles_degrees": [89.6, 90.7, 95.4, 98.8, 99.8, 167.6], "iao_charge": -0.88, "iao_charge_in_the_clean_stack": -0.87}, {"atom": "Al149", "bonds_angstrom": {"O105": 1.741, "O204": 1.748, "O130": 1.761, "O134": 1.788}, "bond_angles_degrees": [102.8, 106.1, 106.5, 107.1, 109.9, 123.9], "iao_charge": 1.3, "iao_charge_in_the_clean_stack": 1.29}, {"atom": "O98", "bonds_angstrom": {"Al157": 1.876, "Al174": 1.877, "Al182": 1.913, "Al154": 2.106}, "bond_angles_degrees": [88.7, 93.5, 93.6, 95.9, 109.5, 169.8], "iao_charge": -0.88, "iao_charge_in_the_clean_stack": -0.89}], "new_bonds_angstrom": {"Ga14–O115": 1.96, "O82–Al176": 1.98, "O98–Al182": 1.91, "O105–Al153": 1.93, "O105–In271": 2.03, "O113–In271": 2.0, "O119–In271": 2.06, "Al146–O213": 2.07, "Al157–O230": 1.98, "Al163–O254": 1.97, "Al192–O216": 1.92, "O254–In271": 2.01}, "broken_bonds_angstrom": {"Ga14–O138": 2.96, "In40–O105": 3.03, "O82–Al149": 2.5, "O98–Al192": 2.41}, "largest_move_of_a_host_atom_angstrom": {"within 5 Å": 1.12, "beyond": 0.51}, "included_correction_for_periodic_images_eV": -0.01, "near_atoms_angstrom": {"In271": [0.0, 0.0, 0.0], "O113": [-1.7, 0.13, 1.04], "O254": [1.6, -0.23, 1.19], "O105": [0.66, -1.82, -0.59], "O119": [-0.13, 1.05, -1.76], "O133": [-0.2, 2.38, 1.27], "Al153": [1.75, -2.16, 0.97], "Al146": [-2.02, 1.9, 1.28], "O268": [2.63, 0.16, -1.56], "Ga12": [1.66, 1.93, -1.76], "Al180": [3.11, 0.31, 0.24], "O259": [2.43, 2.02, 0.03], "Ga7": [-1.86, 1.79, -1.91], "Al149": [-0.48, -3.09, -0.95], "O82": [-0.03, -3.04, 1.52], "Al168": [1.27, 3.21, 0.6], "O225": [-2.2, 2.74, -0.38], "Al182": [-3.26, -0.7, 1.33], "O84": [-3.33, 0.59, -1.78], "O134": [-2.09, -3.23, -0.17], "O130": [-0.78, -2.88, -2.67], "In40": [0.68, -1.74, -3.62], "O115": [-3.82, 1.17, 1.16], "Al171": [-1.84, -3.66, 1.69], "O246": [2.13, -2.91, -2.65], "Al176": [0.48, -2.92, 3.42], "O204": [0.36, -4.6, -0.67], "O90": [-0.11, -0.12, -4.68], "Ga14": [-4.58, 1.28, -0.65], "Ga3": [3.66, 0.41, -3.09], "Al172": [0.69, -4.71, 1.13], "O260": [5.0, 0.32, 0.19], "O103": [2.59, -0.69, -4.33], "O98": [-4.85, -0.85, 2.38], "Al157": [-5.49, 0.87, 1.99], "Al154": [-4.44, -2.9, 2.63], "Al174": [-4.46, -0.42, 4.16], "Zn44": [4.61, 3.07, -2.63], "O78": [0.98, -3.29, -5.08], "O264": [-5.33, 2.93, -0.89], "O138": [5.3, 1.3, -3.38], "In38": [-5.35, 1.01, -5.44]}}, "higher_forms_without_the_electronic_search": {"HSE06": [{"eV_higher": 0.13, "net_spin_moment_mu_B": 0, "new_bonds_angstrom": {"Ga14–O115": 1.97, "O82–Al176": 2.16, "O98–Al182": 1.93, "O105–In271": 1.98, "O113–In271": 2.01, "O119–In271": 2.07, "Al146–O213": 2.1, "Al157–O230": 2.06, "Al163–O254": 2.14, "Al192–O216": 1.95, "O254–In271": 2.01}, "broken_bonds_angstrom": {"Ga14–O138": 2.95, "O82–Al149": 2.55, "O98–Al192": 2.37}}], "r²SCAN": [{"eV_higher": 0.12, "net_spin_moment_mu_B": 0, "new_bonds_angstrom": {"Ga14–O115": 1.98, "O98–Al182": 1.94, "O105–In271": 2.0, "O113–In271": 2.02, "O119–In271": 2.07, "Al146–O213": 2.1, "Al157–O230": 2.05, "Al163–O254": 2.12, "Al192–O216": 1.94, "O254–In271": 2.02}, "broken_bonds_angstrom": {"Ga14–O138": 2.85, "O98–Al192": 2.42}}, {"eV_higher": 0.22, "net_spin_moment_mu_B": 0, "new_bonds_angstrom": {"O98–Al182": 2.07, "O105–In271": 1.98, "O113–In271": 2.0, "O119–In271": 2.07, "Al146–O213": 2.22, "Al157–O230": 2.28, "Al163–O254": 2.16, "O254–In271": 2.01}}, {"eV_higher": 0.89, "net_spin_moment_mu_B": 0, "new_bonds_angstrom": {"Ga7–O83": 2.1, "Ga7–O117": 1.89, "Ga8–O130": 2.08, "Ga14–O115": 1.98, "O84–In271": 2.09, "O98–Al182": 1.95, "O105–In271": 1.99, "O113–In271": 2.06, "O119–In271": 2.06, "Al146–O213": 2.1, "Al157–O230": 2.04, "Al163–O254": 1.95}, "broken_bonds_angstrom": {"Ga7–O84": 3.28, "Ga14–O138": 2.93, "In31–O117": 2.68, "In40–O130": 2.58}}]}}], "to_add_to_HSE06's_formation_energies_eV": {"with Al from amorphous Al₂O₃ that is in equilibrium with the element O": -7.49}, "charges_tried_and_not_held": {"HSE06": {"−1": "an electron lay in the stack's own empty states, wholly or in part"}, "r²SCAN": {"+2": "a hole lay in the stack's own filled states, wholly or in part", "+1": "the charge or a change of bonds went elsewhere in the stack", "−1": "an electron lay in the stack's own empty states, wholly or in part"}}, "agreement_of_the_functionals": {"formation_energies_of_one_sign": "1 of 1"}, "run_times": ["r²SCAN relaxation in our DFT code, 15 runs (270 atoms): 71 to 842 s each on 16 vCPUs (AMD EPYC, AMD EPYC 9755, Intel Xeon, Intel Xeon 6975P-C).", "search of the defect's forms with the learned potential PET-MAD, 2 runs (270 atoms): 220 to 228 s each on 16 vCPUs (Intel Xeon).", "r²SCAN single point with a search for lower states in our DFT code, 2 runs (270 atoms): 135 to 209 s each on 16 vCPUs (AMD EPYC).", "r²SCAN rough single points on the proposed forms in our DFT code, 3 runs (270 atoms): 90 to 513 s each on 16 vCPUs (AMD EPYC, Intel Xeon).", "relaxations with a learned potential, and not DFT, 2 runs (270 atoms): 8 to 18 s each on one shared H100.", "HSE06 relaxation in our DFT code (270 atoms): 19 s on one H200.", "HSE06 single point with a search for lower states in our DFT code (270 atoms): 35 s on one H200.", "HSE06 relaxation in our DFT code, 2 runs (270 atoms): 418 to 877 s each on 16 vCPUs (AMD EPYC).", "HSE06 relaxation in our DFT code (270 atoms): 30 s on one H100.", "HSE06 single point with a search for lower states in our DFT code (270 atoms): 38 s on one H100.", "HISS single point with a search for lower states in our DFT code (270 atoms): 1,546 s on 32 vCPUs (Intel Xeon).", "HISS single point with a search for lower states in our DFT code (270 atoms): 63 s on one H100.", "TASK single point with a search for lower states in our DFT code, 2 runs (270 atoms): 129 to 131 s each on 16 vCPUs (AMD EPYC).", "HSE06 relaxation in our DFT code, 2 runs (540 atoms): 555 to 772 s each on 60 vCPUs (AMD EPYC, Intel Xeon)."]}